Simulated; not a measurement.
{"formula": "TiCoPtCu", "space_group": "Pmmm", "property": "Bader charges", "method": {"name": "r²SCAN, with Bader's analysis of the density", "program": "our DFT code", "known_error": "In our tests on over 100 crystals, our DFT code's and VASP's mean charges of an element differed by 0.01 e in the median, and by about 0.3 e at most, in perchlorates, where our DFT code's match a calculation with all the electrons."}, "notes": ["A Bader charge is not an oxidation state: in a salt it's usually smaller, and in an alloy it also counts how the atoms share the space.", "Our own script averages the atoms' charges, and gives any maximum of the density on a bond between two like atoms of a non-metal or metalloid to those atoms.", "Electrons between the atoms, as in an electride, count as an atom's unless the density has a maximum there.", "The values leave out spin–orbit coupling.", "The remaining notes are on the crystal's structure and ground state.", "r²SCAN puts the magnetic metals Cr, Fe and Co too low in energy beside many of their compounds, so one that has been made can seem unstable, most of all where that element is among its competing phases.", "r²SCAN can give a metal moments that are too large, or that the real one lacks, and can choose the wrong order."], "structure": {"cell": {"a": 3.525, "b": 3.769, "c": 3.915}, "sites": [["Ti", "1a", 0, 0, 0], ["Co", "1f", 0.5, 0.5, 0], ["Pt", "1d", 0.5, 0, 0.5], ["Cu", "1g", 0, 0.5, 0.5]], "relaxed_in": "r²SCAN", "starting_structure": "a calculated one from the Alexandria database"}, "values": {"mean_charges_e": {"Ti": 1.51, "Co": -0.21, "Pt": -1.23, "Cu": -0.07}, "mean_basin_volumes_Å3": {"Ti": 9.0, "Co": 12.5, "Pt": 19.1, "Cu": 11.5}}, "ground_state": {"method": "r²SCAN", "program": "our DFT code", "energy_above_hull_meV_per_atom": 75, "magnetic_order": "antiferromagnetic"}, "run_times": {"this_property": ["Our DFT code, r²SCAN single point with Bader charges (8 atoms, 2,304 k-points, spin-polarised): 93 s on 16 vCPUs (AMD EPYC)."]}}